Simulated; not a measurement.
{"formula": "KNaTiS3", "space_group": "Cmcm", "property": "spin–orbit splittings at the band edges", "method": {"name": "r²SCAN with spin–orbit coupling", "program": "dft", "known_error": "In our tests on 11 semiconductors with no atom heavier than tellurium, r²SCAN's split-off energies were typically 5% under the measured ones (in Carrier and Wei, arXiv:cond-mat/0403409), while its gaps are usually too narrow, and its spin splittings have had only one test against measurement (Sakano et al., arXiv:1205.3005)."}, "notes": ["The bands, and so the gap, were made self-consistent with spin–orbit coupling, with no atom moved.", "The crystal has an inversion, which with time reversal keeps every level twofold, so no band's spins are split.", "Coordinates of k are in the reciprocal axes of the conventional cell.", "The remaining notes are on the crystal's structure and ground state.", "The gap in r²SCAN+rVV10 is typically 20 to 30% too narrow, by our tests."], "structure": {"cell": {"a": 7.067, "b": 13.02, "c": 6.606}, "sites": [["K", "4c", 0, 0.2385, 0.25], ["Na", "4c", 0, 0.5713, 0.25], ["Ti", "4c", 0, 0.9451, 0.25], ["S", "4c", 0, 0.7757, 0.25], ["S", "8e", 0.2237, 0, 0]], "relaxed_in": "r²SCAN+rVV10", "starting_structure": "a calculated one, made by putting other elements into a structure from the Materials Project or the Crystallography Open Database and relaxing it with the learned potential PET-OMat"}, "values": {"r²SCAN_gap_without_the_coupling_eV": 1.52, "r²SCAN_gap_with_the_coupling_eV": 1.52, "valence_top_at": "near k = (0.5, 0, 0)", "conduction_bottom_at": "Γ", "valence_spin_splitting_meV": 0, "valence_spin_splitting_coefficient_α_eV_Å": 0, "conduction_spin_splitting_meV": 0, "conduction_spin_splitting_coefficient_α_eV_Å": 0}, "ground_state": {"method": "r²SCAN+rVV10", "program": "dft", "energy_above_hull_meV_per_atom": 39, "magnetic_order": "none"}, "notes_on_the_results": {"notes": ["Without the coupling, neither edge is a threefold level that lies clear of the other bands, so no split-off energy is given."]}, "run_times": {"this_property": ["r²SCAN single point, 2 runs (12 atoms): 9 s (36 k-points) and 18 s (128 k-points) on 4 vCPUs (Intel Xeon).", "r²SCAN single point with band energies (12 atoms, 36 k-points, bands at 63 k-points): 8 s on 16 vCPUs (Intel Xeon).", "r²SCAN single point with band energies (12 atoms, 36 k-points, bands at 11 k-points): 7 s on 4 vCPUs (Intel Xeon).", "r²SCAN+SOC single point with band energies (12 atoms, 36 k-points, with a search for the band edges over many further k-points): 9 s on 16 vCPUs (Intel Xeon).", "Together these used 6.8 vCPU-minutes."]}}